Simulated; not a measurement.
{"formula": "AgScW2O8", "space_group": "P1", "property": "spin–orbit splittings at the band edges", "method": {"name": "r²SCAN with spin–orbit coupling", "program": "dft", "known_error": "In our tests on 11 semiconductors with no atom heavier than tellurium, r²SCAN's split-off energies were typically 5% under the measured ones (in Carrier and Wei, arXiv:cond-mat/0403409), while its gaps are usually too narrow, and its spin splittings have had only one test against measurement (Sakano et al., arXiv:1205.3005)."}, "notes": ["The bands, and so the gap, were made self-consistent with spin–orbit coupling, with no atom moved.", "Coordinates of k are in the reciprocal axes of the conventional cell.", "The remaining notes are on the crystal's structure and ground state.", "r²SCAN puts Cu's and Ag's filled d levels too high, so such a compound's gap is typically 0.8 to 1.5 eV too narrow, and can close."], "caution": "The crystal's structure or ground state is in some doubt; see the notes after the results.", "structure": {"cell": {"a": 4.974, "b": 6.097, "c": 6.196, "alpha": 117.65, "beta": 110.13, "gamma": 90.78}, "sites": [["Ag", "1a", 0, 0, 0], ["Sc", "1a", 0.3956, 0.4516, 0.941], ["W", "1a", 0.2137, 0.7406, 0.4621], ["W", "1a", 0.7061, 0.3804, 0.4571], ["O", "1a", 0.1181, 0.5449, 0.6514], ["O", "1a", 0.1914, 0.0538, 0.6777], ["O", "1a", 0.2454, 0.7603, 0.1914], ["O", "1a", 0.3244, 0.364, 0.2211], ["O", "1a", 0.5919, 0.7532, 0.6493], ["O", "1a", 0.6489, 0.3559, 0.7162], ["O", "1a", 0.7247, 0.0742, 0.2506], ["O", "1a", 0.8055, 0.5533, 0.2579]], "relaxed_in": "r²SCAN", "starting_structure": "a calculated one from the Alexandria database"}, "values": {"r²SCAN_gap_without_the_coupling_eV": 2.27, "r²SCAN_gap_with_the_coupling_eV": 2.21, "valence_top_at": "near k = (0.43, 0.01, 0.02)", "conduction_bottom_at": "near k = (0.12, 0.48, −0.1)", "valence_spin_splitting_meV": 16, "valence_spin_splitting_coefficient_α_eV_Å": 0.15, "conduction_spin_splitting_meV": 24, "conduction_spin_splitting_coefficient_α_eV_Å": 0.1}, "ground_state": {"method": "r²SCAN", "program": "dft", "energy_above_hull_meV_per_atom": 50, "magnetic_order": "none"}, "notes_on_the_results": {"notes": ["Without the coupling, neither edge is a threefold level that lies clear of the other bands, so no split-off energy is given.", "Spins at the valence edge: the band's two branches lie 16 meV apart. The edge lies 0.089 Å⁻¹ from the zone-boundary point k = (0.5, 0, 0), where time reversal makes them meet, and 5.0 meV higher than the band there. Near that point they part by 2αk, with a linear coefficient α of 0.15 eV Å roughly along [3 2 3] and next to nothing across it. The edge's offset is partly in a direction with less splitting, and parts the levels only as 0.054 Å⁻¹ would at the largest α. The spins keep mostly to one axis, roughly along [3 −2 −2]. Their component along it makes up 97% of their squared length, with each direction of k weighted by its splitting squared. Rashba's pattern makes up 38% of the spins' squared length, with the same weights.", "Spins at the conduction edge: the band's two branches lie 24 meV apart. The edge lies 0.176 Å⁻¹ from the zone-boundary point k = (0, 0.5, 0), where time reversal makes them meet, and 13 meV lower than the band there. Near that point they part by 2αk, with a linear coefficient α of 0.10 eV Å roughly along [3 0 −1], 0.08 along [1 −3 0], and next to nothing at right angles to both. The spins mix Rashba's pattern with a radial one. Their component along any one axis makes up at most 61% of their squared length, with each direction of k weighted by its splitting squared. Rashba's pattern makes up 17% of the spins' squared length, with the same weights.", "The remaining notes are on the crystal's structure and ground state.", "The crystal lies 50 meV per atom above another structure of this formula, one built by analogy with a form of LiScW₂O₈, in space group C2/c."]}, "run_times": {"this_property": ["r²SCAN+SOC single point with band energies (12 atoms, 64 k-points, with a search for the band edges over many further k-points): 43 s on 16 vCPUs (AMD EPYC)."]}}